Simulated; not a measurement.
{"formula": "Rb2K2BeP2", "space_group": "R-3m", "property": "orbital make-up of the electronic states", "method": {"name": "r²SCAN+rVV10, with Löwdin's projections of the states", "program": "our DFT code", "known_error": "In our tests on 61 crystals, our DFT code and VASP agreed within 0.05 eV on a centre and 1 point on a share nine times in ten, but another choice of orbitals often changes a share by 10 to 60% of itself, and typically moves a centre by 0.1 eV, or by 0.3 for an early metal's d and 0.7 for a metal's p."}, "notes": ["Our DFT code projects the states on free atoms' orbitals, made orthogonal by Löwdin's method, and our own script averages over energy, so counts and shares are approximate.", "A shell's centre is the mean energy of the middle 80% of its filled states, over all its element's atoms, and its marks are the means around their 10% and 90% points. Its count includes its share of the bonds, so a formally empty shell has one too.", "Energies are from the valence-band top, and states are counted down to −17 eV. A shell may have gaps between its marks, so its centre is a mean and needn't be a level. Weight in a distant band can pull a mark far out, and the centre too.", "The shares of the highest filled and the lowest empty state are means over any states that are degenerate with them. Those within 0.3 eV can differ, since a flatter band nearby can outweigh that state.", "These states are calculated without spin–orbit coupling, which would split Rb 4p.", "The remaining notes are on the crystal's structure and ground state.", "The gap in r²SCAN+rVV10 is typically 20 to 30% too narrow, by our tests."], "caution": "Some of these results are doubtful; see the notes after them.", "values": {"filled_shells": {"Rb 4p": {"electrons_per_atom": 6.0, "centre_eV": -11.71, "lower_mark_eV": -11.9, "upper_mark_eV": -11.5}, "K 3p": {"electrons_per_atom": 6.0, "centre_eV": -14.49, "lower_mark_eV": -14.6, "upper_mark_eV": -14.4}, "P 3p": {"electrons_per_atom": 4.5, "centre_eV": -0.93, "lower_mark_eV": -2.2, "upper_mark_eV": -0.1}}, "shares_within_0.3_eV_of_the_valence_band_top_percent": {"P 3p": 93, "the rest": 7}, "shares_within_0.3_eV_of_the_conduction_band_bottom_percent": {"P 3p": 3, "the rest": 97}, "shares_of_the_highest_filled_state_percent": {"P 3p": 95, "the rest": 5}, "shares_of_the_lowest_empty_state_percent": {"the rest": 100}}, "structure": {"cell": {"a": 5.596, "c": 26.03}, "sites": [["Rb", "6c", 0, 0, 0.208], ["K", "6c", 0, 0, 0.3735], ["Be", "3a", 0, 0, 0], ["P", "6c", 0, 0, 0.0762]], "relaxed_in": "r²SCAN+rVV10", "starting_structure": "a calculated one, made by putting other elements into a structure from the Materials Project or the Crystallography Open Database and relaxing it with the learned potential PET-OMat"}, "ground_state": {"method": "r²SCAN+rVV10", "program": "our DFT code", "energy_above_hull_meV_per_atom": 1, "magnetic_order": "none"}, "notes_on_the_results": {"notes": ["The highest energy at which Rb 4p holds most of the states is −11.52 eV, and the next band begins 2.60 eV above that. The highest energy at which K 3p holds most of the states is −14.37 eV, and the next band begins 2.40 eV above that.", "The rest of the states lies in shells that aren't named, such as most elements' outer s, or in no orbital, as between the atoms. At the conduction-band bottom it is so large that the named shells are a poor description. Most metals' empty p shells aren't projected on, so their neighbours' counts and shares take in part of that weight."]}, "run_times": {"this_property": ["Our DFT code, r²SCAN+rVV10 single point with density of states (7 atoms, 6×6×6 k-mesh, 12×12×12 k-mesh for the density of states): 22 s on 16 vCPUs (Intel Xeon)."]}}